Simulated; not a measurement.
{"formula": "LaSb5O12", "space_group": "R-3m", "property": "point defect", "of": {"defect": "interstitial H"}, "method": {"name": "r²SCAN supercell at one k-point, searched from several starting structures in PBEsol, corrected for its size, and set against HSE06's band edges", "program": "VASP 6.6.1, with our DFT code for the band edges and the permittivity, and pydefect 0.10.1 for the correction", "known_error": "This sort of defect wasn't checked systematically, but donors' levels deeper than 0.1 eV were 0.4 eV from measured ones on average, and anion vacancies' 0.6 eV; formation energies were 0.5 eV off for Schottky and Frenkel pairs, nearly all in halides, and a like calculation of neutral oxygen vacancies was 0.8 eV off."}, "notes": ["Charges from +1 to −1 were calculated, in a supercell of 72 atoms whose images lie 10.1 Å apart. There, at one mean-value k-point, away from Γ, VASP relaxed 13 defect structures with PBEsol, and then, with r²SCAN, the best at each charge that the defect held. A relaxation stops, often at its first step in the second functional, once it is predicted to gain under 4 meV more in the first or 8 meV in the second, and that gain is counted. One that runs out of steps may have up to 50 meV left. The size correction (after Kumagai and Oba) uses a static permittivity of 11.0 to 12.7 by axis.", "Only its likeliest places were calculated, so a lower one may have been missed. Only the nearest neighbours are listed, so longer bonds may be left out. HSE06 often makes so wide a gap too narrow, by a few tenths of an eV or, in the widest, by over 2 eV, so levels may lie further from one edge or both than is given, and one just inside the true gap may be missed. The edges' error also passes into the formation energies of charged states, and of those with a shallow or localised carrier.", "The remaining notes are on the crystal's structure and ground state.", "The gap in r²SCAN is typically 20 to 30% too narrow, by our tests."], "caution": "Some of these results are doubtful; see the notes after them.", "structure": {"cell": {"a": 7.306, "c": 16.551}, "sites": [["La", "3a", 0, 0, 0], ["Sb", "6c", 0, 0, 0.3476], ["Sb", "9d", 0.5, 0, 0.5], ["O", "18h", 0.1247, 0.8753, 0.1338], ["O", "18h", 0.1316, 0.8684, 0.7167]], "relaxed_in": "r²SCAN", "starting_structure": "a measured one from the Crystallography Open Database"}, "values": {"host_band_gap_eV": 4.7, "stable_charges": null, "transition_levels": [{"charges": "+1/0", "above_valence_band_eV": null, "below_conduction_band_eV": null}, {"charges": "0/-1", "above_valence_band_eV": null, "below_conduction_band_eV": null}], "formation_energy_with_fermi_level_at_valence_band_top_eV": {"+1": -1.93, "0": null, "-1": 5.61}, "formation_energy_with_fermi_level_in_mid_gap_eV": 0.42, "growth_for_these_energies": {"favours_the_defect": "most", "chemical_potentials_from_elements_at_0_K_eV": {"H": -0.71}, "in_equilibrium_with": ["H₂ gas at 1000 K and 1 bar"]}, "unpaired_electrons": {"+1": 0, "0": 1, "-1": 0}}, "ground_state": {"method": "r²SCAN", "program": "our DFT code", "energy_above_hull_meV_per_atom": 0, "magnetic_order": "none"}, "notes_on_the_results": {"notes": ["Aligned by the mean electrostatic potential, HSE06's valence-band top lies 0.54 eV below r²SCAN's, and its conduction-band bottom 0.31 eV above r²SCAN's, whose gap is 3.85 eV with the supercell's settings. These values leave out spin–orbit coupling, which hardly changes the ground state's gap. Unless it is said below, a deep level stays put while those edges move, so its depth changes by that edge's shift.", "The charges' crossing (+1/−1) lies 3.77 eV above the valence-band top.", "At a charge of +1, it has 1 O at 0.99 Å. At a charge of −1, it has 2 Sb at 1.93 Å and 1 O at 2.35 Å. At a charge of 0 the defect has the localised electron. 31% of its orbital is on one Sb, with 44% in all on five O nearby. The Sb's 6 bonds to O, of 1.93 to 2.09 Å, lengthen by between 0.07 and 0.16 Å.", "The following capture's numbers are only for information, and aren't settled, since the energy of one of its two charges isn't. At a charge of 0 the defect can capture a hole from the valence-band top, which frees 3.75 eV. The atoms then move, by 2.5 amu^½ Å in mass-weighted distance, and give 1.22 eV to phonons, so the emission peaks at 2.53 eV. Of that relaxation, 0.31 eV is the correction for the cell's size, mostly for the ions' polarisation beyond it. The motion and its forces are only those within the cell. By the forces that set off that motion, the phonons' mean energy is 70 meV, and so the Huang–Rhys factor is 17. That makes the band 0.69 eV wide at half its height in the cold, and 0.74 eV at 300 K. The two states' parabolas cross 1.3 eV up, which is the classical barrier to capture without light. Any error in HSE06's gap passes into these energies.", "At a charge of 0 the electron is loosely trapped. In our tests such ones came out up to 1.1 eV deeper than in HSE06, so that charge's energy and levels aren't settled.", "These numbers aren't settled, and are only for information. The charges that came out stable are +1, 0 and −1. With the Fermi level at the valence-band top, the formation energy came out at 1.82 eV at a charge of 0. A localised carrier's energy is from an orbital of the distorted cell without it, and moves with its band edge from r²SCAN to HSE06. Counted from the valence-band top, the runs put the level (+1/0) at 3.75 eV and the level (0/−1) at 3.79 eV.", "H₂ is taken as no richer than at 1000 K and 1 bar, and all else is at 0 K. Steam and hydrogen's other gaseous compounds are counted only as solids at 0 K, so in a crystal that hydrogen reduces easily the true formation energy is higher. With the Fermi level less than 1.93 eV above the valence-band top its energy is below zero, so it would form until it had pushed the Fermi level back."]}, "run_times": {"this_property": ["Our DFT code, r²SCAN single point (18 atoms, 50 k-points): 13 s on 4 vCPUs (Intel Xeon).", "Our DFT code, HSE06 single point with band energies (18 atoms, 3×3×3 k-mesh, bands at 5 k-points): 63 s on 16 vCPUs (AMD EPYC).", "Our DFT code, r²SCAN single point with band energies (18 atoms, 80 k-points, bands at 4 k-points): 18 s on 4 vCPUs (Intel Xeon).", "Our DFT code, r²SCAN DFPT Γ-point phonons, permittivity and Born charges with their ground state (18 atoms, 50 k-points, further k-points of its own for the field's response): 37 s on 16 vCPUs (AMD EPYC).", "pydefect, finite-size charge corrections, 20 runs: 2 to 3 s each on 4 vCPUs (AMD EPYC), summing to 54 s.", "Its runs, timed or not, include those on the perfect crystal, and any on an element, but not those behind its hull of competing phases."]}}